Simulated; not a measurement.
{"formula": "Ti(SeO3)2", "space_group": "P2_1/c", "property": "point defect", "of": {"defect": "interstitial H"}, "method": {"name": "HSE06 supercell at one k-point, with the atoms held where r²SCAN left them after a search in PBEsol, and corrected for its size", "program": "VASP 6.6.1, with our DFT code for the band gap and the permittivities, and pydefect 0.10.1 for the correction", "known_error": "This sort of defect wasn't checked systematically, but donors' levels deeper than 0.1 eV were 0.3 eV from measured ones on average, and anion vacancies' 0.5 eV."}, "notes": ["Charges from +1 to −1 were calculated, in a supercell of 54 atoms whose images lie 9.6 Å apart. There, at one mean-value k-point, away from Γ, VASP relaxed ten defect structures with PBEsol, and then, with r²SCAN, the best at each charge that the defect held. A relaxation stops, often at its first step in the second functional, once it is predicted to gain under 4 meV more in the first or 8 meV in the second, and that gain is counted. One that runs out of steps may have up to 50 meV left. The size correction (after Kumagai and Oba) uses a static permittivity of 20 to 33 by axis.", "Only its likeliest places were calculated, so a lower one may have been missed. Only the nearest neighbours are listed, so longer bonds may be left out.", "The remaining notes are on the crystal's structure and ground state.", "The gap in r²SCAN is typically 20 to 30% too narrow, by our tests."], "caution": "Some of these results are doubtful; see the notes after them.", "values": {"host_band_gap_eV": 4.03, "stable_charges": [1, 0, -1], "transition_levels": [{"charges": "+1/0", "above_valence_band_eV": 3.4, "below_conduction_band_eV": 0.62}, {"charges": "0/-1", "above_valence_band_eV": 3.75, "below_conduction_band_eV": 0.28}]}, "structure": {"cell": {"a": 4.772, "b": 8.333, "c": 6.846, "beta": 110.92}, "sites": [["Ti", "2a", 0, 0, 0], ["Se", "4e", 0.3655, 0.1419, 0.6786], ["O", "4e", 0.1003, 0.053, 0.7526], ["O", "4e", 0.26, 0.1615, 0.1715], ["O", "4e", 0.3342, 0.6538, 0.5931]], "relaxed_in": "r²SCAN", "starting_structure": "a measured one from the Crystallography Open Database"}, "ground_state": {"method": "r²SCAN", "program": "our DFT code", "energy_above_hull_meV_per_atom": 0, "magnetic_order": "none"}, "notes_on_the_results": {"notes": ["VASP then ran HSE06 on three of the defect's structures and on the perfect cell, with the atoms held. Those are the states that were stable in r²SCAN or might become so, and the hybrid hasn't tested any other charge. The valence-band top is the perfect cell's highest level, moved by r²SCAN's step from its k-point to the true top, and the gap of 4.0 eV is HSE06's by our DFT code.", "As the Fermi level rises through the gap, the defect's charge goes from +1 to 0, then −1. (+1/0) lies 3.40 eV above the valence-band top and 0.62 eV below the conduction-band bottom. (0/−1) lies 3.75 eV above the valence-band top and 0.28 eV below the conduction-band bottom.", "Counting from the valence-band top, the study from r²SCAN's energies, in the same gap, has (+1/0) at 3.37 eV; (0/−1) unsettled at 3.55 eV. That study's energy at a charge of 0 isn't plain r²SCAN's, whose self-interaction tends to spread a carrier. The trapped electron's energy is taken from its orbital, as calculated in the same structure without that carrier.", "At a charge of +1, it has 1 O at 0.99 Å. At a charge of 0, with one unpaired electron and 91% of the atoms' spin on one Ti, it has 1 O at 0.99 Å. At a charge of −1, it has 1 Se at 1.50 Å.", "At a charge of −1, HSE06 leaves a force of 1.1 eV/Å, net of any in the perfect cell, on an atom, so that state might gain up to some tenths of an eV by relaxing. With self-interaction taken out, the study in r²SCAN traps an electron 0.65 eV from the conduction-band bottom, at a charge of 0. Methods can differ by half an eV or more on such a carrier, even on one structure.", "In the study in r²SCAN, the last electron at a charge of −1 is bound hardly more deeply, if at all, than one that traps itself in the perfect crystal, which gains 0.46 eV with its self-interaction avoided. So it may belong or pass to the host, and that charge may not be stable. In such a compound of Ti, HSE06's gap may be too wide as well as too narrow, and the levels' depths err with it."]}, "run_times": {"this_property": ["Our DFT code, r²SCAN single point (18 atoms, 40 k-points): 12 s on 4 vCPUs (AMD EPYC).", "Our DFT code, HSE06 single point with band energies (18 atoms, 40 k-points, bands at 5 k-points): 81 s on 16 vCPUs (AMD EPYC).", "Our DFT code, r²SCAN single point with band energies (18 atoms, 90 k-points, bands at 4 k-points): 23 s on 4 vCPUs (Intel Xeon).", "Our DFT code, r²SCAN DFPT Γ-point phonons, permittivity and Born charges with their ground state (18 atoms, 60 k-points, further k-points of its own for the field's response): 32 s on 16 vCPUs (AMD EPYC).", "pydefect, finite-size charge corrections, 19 runs: 2 to 4 s each on 4 vCPUs, summing to 48 s.", "Its runs, timed or not, include those on the perfect crystal, and the semilocal search for the defect's structures."]}}